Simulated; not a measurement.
{"formula": "V3Ir", "space_group": "Pm-3n", "property": "sound speeds, the Debye temperature, and rough estimates of the thermal conductivity", "method": {"name": "Christoffel's equation for sound, starting from the crystal as relaxed in rVV10", "program": "VASP 6.6.1", "run_in": "rVV10", "by_quantity": ["Debye temperature, longitudinal speed of sound, transverse speed of sound: rVV10, from the elastic constants"], "in_general": "The elastic constants, from strained cells in the ground state's own method, give the speeds and the Debye temperature. Cahill's model gives the conductivity of a glass, and Slack's formula a rough one for the crystal, with no scattering calculated and the anharmonicity guessed from Poisson's ratio. In our test on 51 measured crystals, with r²SCAN's elastic constants, Slack's was typically off by a factor of 2.6, either way. The ground state's own program gives the stresses. Our own scripts fit the elastic constants to them, and apply the published formulas."}, "values": {"longitudinal_sound_speed_of_a_polycrystal_in_km/s": 6.18, "shear_sound_speed_of_a_polycrystal_in_km/s": 3.4, "Debye_mean_of_the_sound_speeds_in_km/s": 3.77, "highest_sound_speed_in_any_direction_in_km/s": 6.57, "lowest_sound_speed_in_any_direction_in_km/s": 3.1, "acoustic_impedance_of_a_polycrystal_in_MRayl": 63.6, "Debye_temperature_from_the_elastic_constants_in_K": 467, "least_lattice_thermal_conductivity_at_300_K_by_Cahill's_model_in_W/(m_K)": 1.07, "lattice_thermal_conductivity_at_300_K_by_Slack's_formula_in_W/(m_K)": null}, "structure": {"cell": {"a": 4.81}, "sites": [["V", "6c", 0.25, 0, 0.5], ["Ir", "2a", 0, 0, 0]], "relaxed_in": "rVV10", "starting_structure": "a measured one from the Crystallography Open Database"}, "notes_on_the_results": {"notes": ["Sound, from the elastic constants by VASP's rVV10: in a polycrystal 6.18 km/s lengthwise and 3.40 in shear, from a bulk modulus of 234 GPa, a shear modulus of 119 GPa and a density of 10.29 g/cm³. Its acoustic impedance is 63.6 MRayl.", "The three waves' speeds in km/s are 6.57, 3.10 and 3.10 along a. Over all directions they range from 3.10 to 6.57.", "Debye temperature: 467 K, from a mean speed of 3.77 km/s, which is over the single crystal's directions and weights the slowest waves most.", "Cahill's model gives 1.07 W/(m K) at 300 K for the conductivity that its lattice would have as a glass, which is roughly the least that it could have.", "In rVV10 it is a metal, whose electrons carry and scatter heat, so Slack's estimate is left out."]}, "run_times": {"this_calculation": ["The learned potential PET-OMat, finite-difference Hessian to precondition DFT's relaxation, 2 runs (8 atoms): 10 s each on 4 vCPUs (AMD EPYC).", "VASP, rVV10 relaxation in a fixed cell for the elastic constants, 2 runs (8 atoms, 14×14×14 k-mesh, 3 steps): 15 to 22 min each on 16 vCPUs (AMD EPYC).", "Together these used 10 vCPU-hours."]}}